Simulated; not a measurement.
{"defect": "a vacancy of O", "passivant": "N", "place": "2.2 Å into the amorphous InGaZnO₄ from interface 2, amorphous InGaZnO₄ over amorphous SiO₂", "stack": "amorphous SiO₂ on amorphous InGaZnO₄", "series": ["the passivants of one O vacancy (at O134, a vacancy of O) in a stack of amorphous SiO₂ on amorphous InGaZnO₄, by the passivant", "N at the O vacancy of amorphous InGaZnO₄ in a stack of amorphous SiO₂ on amorphous InGaZnO₄, by its depth at interface 2, amorphous InGaZnO₄ over amorphous SiO₂"], "model": "The clean cell has 245 atoms and is 11.0 × 11.0 Å in the plane. It repeats 14 Å of amorphous InGaZnO₄ and 12 Å of amorphous SiO₂, with no vacuum. The periodic stack has 14 Å of amorphous InGaZnO₄ and 12 Å of amorphous SiO₂, with two abrupt interfaces and no hydrogen. Both glasses were melted and quenched together, with walls to keep their cations from mixing, on the learned potential NEP89, and then annealed on the learned potential PET-MAD, while a restraint kept the layers from polarising along the normal. This one was chosen from 8 that r²SCAN relaxed, by their energies, gaps, built-in fields and odd coordinations. r²SCAN aged it by keeping whichever of 644 local disturbances lowered it, and relaxed its atoms and its period at a fixed area. The disorder of so small a cell leaves a built-in field of about 0.6 V/nm in the amorphous SiO₂, in r²SCAN. It is one model of many possible local structures.", "method": "Plane-wave PAW DFT in our DFT code, with waves that fade out about a cutoff of 510 eV and end at 561, the one k-point (¼, ¼, ¼) and 0.01 eV of Gaussian smearing. The meta-GGA r²SCAN and the screened hybrid HSE06 each relaxed all the atoms, at a fixed lattice. The learned potential PET-MAD, which knows no charge, relaxed 58 starts of the bare defect and 48 with the passivant, and proposed their forms. Rough neutral single points, and then the relaxed states' orbitals, suggested which charges could be stable with the Fermi level between about -1.2 and 4.2 eV on HSE06's scale below. No charge past ±4 was tried, nor past ±2 in a cell that differs from the clean one only by an O atom or an added H. This case is an exception, as its search went on to +5. r²SCAN relaxed the likeliest forms, and any that were built by rule, with the charge +2, +1, 0 or −1 when bare and +5, +4, +3, +2, +1, 0 or −1 with the passivant. In each charge that the bare defect or the passivated one held, it also relaxed any new form among the lowest two that another learned potential found from those forms and 32 or more distortions. For the bare and the passivated defect that search had two rounds, whose starts and forms are counted together, repeats included. The second had more and other distortions, and handed up to twice as many forms to r²SCAN. In the end, in the model of the images, one Gaussian and its dipole were replaced, unless that gave a lower energy, by three Gaussian charges of either sign, at the defect's centre and 4 Å above and below it, which add up to its own and are fitted to the far atoms' potential. The forms were then ranked again. HSE06 relaxed the lowest of them, and further starts. Each charge's lowest state was then solved again with a free spin and a search for lower electronic states. A charge counts only if it stays at the defect, and its periodic images are removed by this study's own solution of Komsa and Pasquarello's model for layered dielectrics. The single points are only of the charges that HSE06 holds. So small a cell can't show a shallow level. A layer's band edges are calculated apart, in the same functional on a k-mesh, and lined up by the potential at its inner atoms. They are the bulk material's, and lack a thin layer's confinement, though a monolayer's are those of the lone sheet. A crystal's have r²SCAN's shift from spin–orbit coupling, which nothing else has, and a glass's lie in the tails of its bands. No energy has vibrations or temperature.", "known_errors": "Against 10 measured activation energies of H₂'s reaction with dangling bonds and of the H's loss, with zero-point terms, HSE06 was 0.35 eV off on average (16% of their size). That missed our marks, but beat predicting no change between like cases. The others' mean misses were: HISS 0.36 eV (17%), r²SCAN 0.39 eV (18%). At the Si and Ge of a channel, its barriers counted from H₂ in the gas were on average 0.33 eV too low (21%), and its energies to free an H atom 0.48 eV too high (18%). Some of the measured barriers count from H₂ dissolved in the oxide, which could move that first error by 0.1 eV (6%) either way. Those are all in Si, SiGe, SiC or SiO₂, and no other material's, passivant's or step's energy was checked. r²SCAN's anharmonic X–H stretches were on average 2.6% from 12 measured ones, some of them on free surfaces. That failed our check, as it did no better between like cases than predicting no change. Against 10 measured levels of dangling bonds at Si and SiC under SiO₂, HSE06 was 0.58 eV off on average (28% of the gap). That failed our check, as it did no better between like cases than predicting no change. On Si its +1/0 levels were on average 0.31 eV too low (28%), and its 0/−1 levels 0.13 eV too high (12%). On SiC those of a C adatom over a second-layer C, which may not be the measured centre, were 2.01 eV too high (62%). Against 46 measured levels of main-group defects in bulk crystals, placed in the middle of such stacks' channels, HSE06 gave a value for 43, and was 0.13 eV off on average (7% of the gap). That missed our marks, but beat predicting no change between like cases. Against 24 measured levels of transition metals placed likewise, HSE06 was 0.18 eV off on average (13% of the gap). That passed our check. Against 9 measured levels in insulators, which are less surely assigned, HSE06 gave a value for 7, and was 0.54 eV off on average (8% of the insulator's calculated gap), mostly too low. That missed our marks, but beat predicting no change between like cases. Against 36 measured valence offsets at insulators, HSE06 was 0.73 eV off on average (36% of their size), mostly too low. That missed our marks, but beat predicting no change between like cases. HSE06's isotropic hyperfine couplings were a median of 22% from 9 measured ones. That missed our marks, but beat predicting no change between like cases. This stack's HSE06 barrier for holes from amorphous InGaZnO₄ into amorphous SiO₂, as a mean over its interfaces, is 0.81 eV (51%) under one laboratory's measurement. A 4×4 k-mesh moved r²SCAN's formation energies of seven defects by up to 0.03 eV (about 1%) in a stack on Si that is 12 Å wide, and a Si vacancy's by 0.18 eV (about 5%) in one of 11 Å. The search for forms had one round unless the method says two, and it can miss a lower one, above all in a glass. After one round, a harder search put some charge over 0.1 eV lower in r²SCAN in 18 of 70 random defects, by 0.55 eV on average (19% of those formation energies) and up to 1.3. After two, a third round did so in 8 of 50 others, by 0.47 eV on average (23% of those formation energies) and up to 1.0. A state with fewer than two unpaired electrons had our DFT code's light search for lower electronic states, and its standard one lowered none of 180 such states. In 139 defects, VASP's r²SCAN levels on the same structures differed by 0.02 eV on average (0.8% of the first layer's HSE06 gap). In 73 cases drawn at random, a wider search from another seed found a passivated form over 0.1 eV lower in r²SCAN for 21, by up to 3.44 eV (74% of its binding energy). In 69 cases, VASP's r²SCAN binding energy on the same structures differed by 0.03 eV on average (0.5%).", "notes": ["In HSE06's charge +5 the passivant has left the vacancy's neighbours, and bonds only to O218 and O95. The vacancy has itself moved or spread, so that charge's energies and levels include a rearrangement, which the bare defect's may lack. ", "In HSE06's charge +4 the passivant has left the vacancy's neighbours, and bonds only to O218. The vacancy has itself moved or spread, so that charge's energies and levels include a rearrangement, which the bare defect's may lack. ", "In HSE06's charge +3 the passivated vacancy has moved or spread, by the test that the bare one has. Such a charge's energies and levels include that rearrangement.", "Where a charge has rebonded, that goes into its binding and reaction energies too.", "Bare: In HSE06's charge +2 every held start rebonded, so that the defect left the site at which it was made, or spread into the glass. A level to a charge that stayed includes that rearrangement, which needn't be undone when the carrier returns.", "Bare: In charge +2 the atoms ended in different forms in HSE06 and r²SCAN, so part of their difference is one of structure.", "Bare: In HSE06 the far atoms' potential fits the model of charge +2 poorly, so its correction is less sure.", "Bare: No vacancy was annealed. An ionic glass can close up around an ionised one, so charge +2 may reach lower forms, which would raise its levels. In two bulk cells of amorphous IGZO, anneals gained 0.5 to 0.9 eV, though much of that may have been the glass's own ageing.", "Bare: A level within about 1 eV of an edge of amorphous InGaZnO₄ may be that of a carrier which the glass traps by itself, beside the defect.", "Bare: At a level outside the gap of amorphous InGaZnO₄, one of the two charges would in time give its carrier to those bands. It stays at the defect here, since this thin cell's gap is wider or its own atoms hold it.", "With the passivant: In r²SCAN charge +4 lies 0.21 eV lower, by its relaxation alone, once the defect has moved to a site nearby, which isn't counted here.", "With the passivant: In HSE06 these atoms have left their sites in the clean stack, by up to 2.4 Å: in charge +5, Ga15, Zn42, Zn46, Zn58 and O218; in charge +4, Ga15, Zn46 and Zn58; in charge +3, N246, Ga15, Zn46, Zn58 and O218; in charge +2, N246, Ga15, Zn46 and Zn58. The energies and levels of such a charge include that rearrangement.", "With the passivant: In charge +3 the atoms ended in different forms in HSE06 and r²SCAN, so part of their difference is one of structure.", "With the passivant: In HSE06's charge +5, +4, +3 and +2 the stack has rebonded well beyond the defect, and an atom over 5 Å away has moved by over 1 Å. Its energy and levels include that rearrangement.", "With the passivant: In HSE06 the far atoms' potential fits the model of charge +5, +4, +3 and +2 poorly, so its correction is less sure.", "With the passivant: A level within about 1 eV of an edge of amorphous InGaZnO₄ may be that of a carrier which the glass traps by itself, beside the defect.", "Bare: In HSE06's charge +2 the atoms that have moved or rebonded reach nearly or right across the cell, so that form may need its own periodic images. "], "conventions": "Edges, levels and orbitals count from each functional's own valence edge of amorphous InGaZnO₄, where that layer comes nearest to the bare defect. A built-in field makes that edge vary with depth, which moves any energy that changes the charge. A binding energy is what it takes to remove the passivant, and a reaction energy is negative where passivation gives energy off. An energy at an edge or at mid-gap has the Fermi level there in amorphous InGaZnO₄, and each defect in its lowest held charge. Atoms keep their numbers in the clean stack, added ones follow those, and z runs across the layers. Each near atom is at its periodic image nearest the defect, so a bond may cross the cell's edge. An IAO charge is an atom's charge in our DFT code's intrinsic atomic orbitals.", "band_edges_eV": {"HSE06": {"amorphous InGaZnO₄": {"valence": 0.0, "conduction": 2.62}, "amorphous SiO₂": {"valence": -1.17, "conduction": 6.31}}, "HISS": {"amorphous InGaZnO₄": {"valence": 0.0, "conduction": 3.55}, "amorphous SiO₂": {"valence": -1.33, "conduction": 7.21}}, "TASK": {"amorphous InGaZnO₄": {"valence": 0.0, "conduction": 2.47}, "amorphous SiO₂": {"valence": -1.39, "conduction": 7.11}}, "r²SCAN": {"amorphous InGaZnO₄": {"valence": 0.0, "conduction": 1.51}, "amorphous SiO₂": {"valence": -1.18, "conduction": 5.18}}}, "binding_energy_eV": {"against a free N atom": {"with both in charge +2": {"HSE06": 2.02, "HISS": 1.96, "r²SCAN": 2.24}, "with both in charge +1": {"HSE06": 3.6, "HISS": 3.42, "r²SCAN": 3.59}, "with both in charge 0": {"HSE06": 4.34, "HISS": 4.46, "r²SCAN": 4.46}, "at the valence edge": {"HSE06": 6.08, "HISS": 7.38, "r²SCAN": 3.55}, "at mid-gap": {"HSE06": 2.66, "HISS": 2.62, "r²SCAN": 2.98}, "at the conduction edge": {"HSE06": 4.67, "HISS": 5.1, "r²SCAN": 4.46}}}, "reaction_energy_at_mid-gap_eV": {"exchanging atoms with N₂ molecules": {"HSE06": 2.24, "HISS": 2.07, "r²SCAN": 1.81}, "from NH₃, giving off 3/2 H₂": {"HSE06": 3.35, "HISS": 3.3, "r²SCAN": 2.8}}, "effect on the gap of amorphous InGaZnO₄": {"bare, it has a deep level in the gap, with a charge that has rebonded; with the passivant, it has a deep level in the gap, but in charge +5 and +4 the passivant has left the vacancy, though the search didn't reach charge +7, which may be lower": ["HSE06", "HISS"], "bare, it has a deep level in the gap, with a charge that has rebonded; with the passivant, it has a deep level in the gap, though the search didn't reach charge +7, which may be lower": ["TASK"], "bare, it has a deep level in the gap; with the passivant, it has a deep level in the gap, but in charge +4 the passivant has left the vacancy, though the search didn't reach charge +7, which may be lower": ["r²SCAN"]}, "lowest_held_charges_as_the_Fermi_level_rises_through_that_gap": {"bare": {"HSE06": ["+2", "0"], "HISS": ["+2", "0"], "TASK": ["+2", "0"], "r²SCAN": ["+2", "0"]}, "passivated": {"HSE06": ["+5", "+4", "+3", "0", "−1"], "HISS": ["+5", "+4", "+3", "0", "−1"], "TASK": ["+3", "0", "−1"], "r²SCAN": ["+4", "+3", "0"]}}, "charge_transition_levels_eV": {"bare": {"+2/+1, which are never the lowest together in HSE06": {"HSE06": 3.1, "HISS": 3.65, "TASK": 2.39, "r²SCAN": 1.87}, "+2/0": {"HSE06": 2.58, "HISS": 3.17, "TASK": 1.87, "r²SCAN": 1.49}, "+1/0, which are never the lowest together in HSE06": {"HSE06": 2.06, "HISS": 2.7, "TASK": 1.35, "r²SCAN": 1.12}}, "passivated": {"+5/+4": {"HSE06": 0.97, "HISS": 1.41, "TASK": -0.4, "r²SCAN": -0.14}, "+4/+3": {"HSE06": 1.13, "HISS": 1.58, "TASK": -0.02, "r²SCAN": 0.31}, "+3/+2, which are never the lowest together in HSE06": {"HSE06": 1.95, "HISS": 2.44, "TASK": 1.36, "r²SCAN": 1.01}, "+3/0": {"HSE06": 1.6, "HISS": 2.1, "TASK": 0.68, "r²SCAN": 0.59}, "+2/+1, which are never the lowest together in HSE06": {"HSE06": 1.52, "HISS": 2.19, "TASK": 0.61, "r²SCAN": 0.52}, "+1/0, which are never the lowest together in HSE06": {"HSE06": 1.33, "HISS": 1.66, "TASK": 0.07, "r²SCAN": 0.25}, "0/−1": {"HSE06": 2.29, "HISS": 2.91, "TASK": 1.43, "r²SCAN": 1.54}}}, "agreement_of_the_functionals": {"spread_of_the_binding_energy_at_mid-gap": "0.36 eV, or 14% of HSE06's binding energy", "all_give_the_reaction_with_the_elements_one_sign": true}, "bare_at_mid-gap_in_HSE06": [{"charge": "+2", "net_spin_moment_mu_B": 0, "atoms": [{"atom": "Ga15", "bonds_angstrom": {"O95": 1.836, "O227": 1.853, "O218": 1.903, "O75": 1.967}, "bond_angles_degrees": [96.8, 98.5, 106.2, 107.4, 116.6, 132.0], "iao_charge": 1.01, "iao_charge_in_the_clean_stack": 1.02}, {"atom": "Zn44", "bonds_angstrom": {"O133": 1.904, "O232": 1.923, "O225": 2.085}, "bond_angles_degrees": [87.1, 95.2, 129.5], "iao_charge": 1.51, "iao_charge_in_the_clean_stack": 1.51}, {"atom": "Zn43", "bonds_angstrom": {"O211": 1.876, "O138": 1.978, "O218": 2.073, "O232": 2.083}, "bond_angles_degrees": [81.4, 102.0, 103.7, 106.1, 107.9, 148.9], "iao_charge": 1.53, "iao_charge_in_the_clean_stack": 1.53}, {"atom": "Ga4", "bonds_angstrom": {"O237": 1.805, "O74": 1.855, "O234": 1.857, "O121": 1.864}, "bond_angles_degrees": [92.3, 96.8, 103.6, 113.9, 122.4, 128.7], "iao_charge": 1.09, "iao_charge_in_the_clean_stack": 1.07}, {"atom": "O79", "bonds_angstrom": {"Ga9": 1.818, "In32": 2.051, "In26": 2.128}, "bond_angles_degrees": [100.9, 121.8, 137.1], "iao_charge": -0.81, "iao_charge_in_the_clean_stack": -0.79}, {"atom": "Ga9", "bonds_angstrom": {"O79": 1.818, "O188": 1.853, "O203": 1.863, "O121": 1.924}, "bond_angles_degrees": [93.3, 98.0, 100.0, 106.5, 117.0, 142.6], "iao_charge": 1.08, "iao_charge_in_the_clean_stack": 1.08}, {"atom": "O221", "bonds_angstrom": {"Ga5": 1.857, "Zn58": 2.028, "Zn46": 2.084, "In27": 2.212}, "bond_angles_degrees": [88.1, 90.5, 107.2, 116.6, 116.9, 123.8], "iao_charge": -1.02, "iao_charge_in_the_clean_stack": -0.92}, {"atom": "Ga17", "bonds_angstrom": {"O189": 1.82, "O108": 1.833, "O140": 1.87, "O114": 1.909}, "bond_angles_degrees": [88.8, 106.7, 107.8, 113.0, 114.5, 121.6], "iao_charge": 1.07, "iao_charge_in_the_clean_stack": 1.08}], "distances_across_the_defect_angstrom": {"Ga15–Zn43": 3.14, "Zn44–Zn43": 3.33, "Ga15–Zn44": 4.0}, "new_bonds_angstrom": {"Ga15–O75": 1.97, "Zn42–O124": 2.19, "Zn43–O218": 2.07, "Zn43–O232": 2.08, "Zn44–O225": 2.09, "Zn46–O73": 1.99, "Zn46–O78": 2.16, "Zn46–O221": 2.08, "Zn51–O213": 2.02, "Zn55–O189": 2.16, "Zn58–O70": 2.26, "Zn58–O83": 2.11, "Zn58–O188": 2.05}, "broken_bonds_angstrom": {"Ga4–O79": 2.81, "Ga9–O221": 2.69, "Ga17–O181": 2.6, "In24–O114": 2.83, "In27–O232": 3.83, "In31–O237": 3.36, "Zn42–O75": 2.7, "Zn43–O87": 2.92, "Zn45–O225": 3.74, "Zn46–O69": 2.47, "Zn46–O227": 3.72, "Zn46–O242": 2.88, "Zn50–O78": 3.29, "Zn51–O106": 3.07, "Zn55–O95": 2.98, "Zn58–O73": 3.03, "Zn58–O192": 4.15}, "largest_move_of_a_host_atom_angstrom": {"within 5 Å": 1.45, "beyond": 1.49}, "included_correction_for_periodic_images_eV": 0.12}], "passivated_in_HSE06": [{"charge": "+5", "net_spin_moment_mu_B": 0, "atoms": [{"atom": "N246", "bonds_angstrom": {"O218": 1.224, "O95": 1.264}, "bond_angles_degrees": [112.1], "iao_charge": 0.35}, {"atom": "Ga6", "bonds_angstrom": {"O201": 1.846, "O81": 1.877, "O204": 1.915, "O198": 1.989}, "bond_angles_degrees": [88.1, 95.8, 96.6, 97.3, 115.8, 162.2], "iao_charge": 1.16, "iao_charge_in_the_clean_stack": 1.11}, {"atom": "O115", "bonds_angstrom": {"Ga12": 1.918, "In29": 2.102, "In33": 2.166}, "bond_angles_degrees": [93.0, 96.4, 115.3], "iao_charge": -0.77, "iao_charge_in_the_clean_stack": -0.79}, {"atom": "Ga7", "bonds_angstrom": {"O208": 1.839, "O214": 1.852, "O69": 1.859, "O189": 1.9}, "bond_angles_degrees": [102.1, 103.4, 105.0, 108.4, 115.3, 120.8], "iao_charge": 1.1, "iao_charge_in_the_clean_stack": 1.09}, {"atom": "O68", "bonds_angstrom": {"In38": 2.057, "Ga16": 2.06, "Zn60": 2.087, "In40": 2.165}, "bond_angles_degrees": [90.4, 94.3, 102.0, 105.1, 121.3, 131.0], "iao_charge": -0.89, "iao_charge_in_the_clean_stack": -0.93}, {"atom": "Ga9", "bonds_angstrom": {"O188": 1.802, "O79": 1.819, "O203": 1.863, "O202": 1.943}, "bond_angles_degrees": [84.6, 100.0, 104.0, 112.5, 121.6, 122.7], "iao_charge": 1.08, "iao_charge_in_the_clean_stack": 1.08}, {"atom": "O121", "bonds_angstrom": {"Ga4": 1.83, "Ga13": 1.932, "In27": 2.149}, "bond_angles_degrees": [102.1, 103.9, 119.4], "iao_charge": -0.77, "iao_charge_in_the_clean_stack": -0.75}, {"atom": "O221", "bonds_angstrom": {"Ga5": 1.863, "Zn46": 2.012, "Zn58": 2.081, "In27": 2.14}, "bond_angles_degrees": [85.4, 94.7, 103.3, 117.3, 123.2, 125.4], "iao_charge": -1.01, "iao_charge_in_the_clean_stack": -0.92}], "new_bonds_angstrom": {"Ga9–O202": 1.94, "Ga15–O75": 1.82, "Ga15–O204": 1.88, "Ga16–O68": 2.06, "In23–O185": 2.41, "In28–O212": 2.22, "In37–O214": 2.36, "Zn42–O124": 2.01, "Zn43–O218": 2.29, "Zn43–O232": 2.12, "Zn44–O225": 2.08, "Zn45–O140": 2.09, "Zn46–O73": 2.03, "Zn46–O78": 2.05, "Zn46–O221": 2.01, "Zn49–O224": 2.14, "Zn53–O223": 1.98, "Zn54–O128": 2.18, "Zn55–O189": 2.11, "Zn55–O242": 1.99, "Zn58–O70": 2.26, "Zn58–O83": 1.99, "Zn58–O188": 1.94, "O95–N246": 1.26, "O218–N246": 1.22}, "broken_bonds_angstrom": {"Ga6–O115": 2.36, "Ga7–O68": 2.78, "Ga9–O121": 2.45, "Ga9–O221": 3.15, "In24–O114": 2.8, "In25–O188": 3.5, "In27–O232": 3.94, "In28–O223": 3.09, "In29–O218": 3.98, "In30–O202": 3.7, "In31–O237": 2.68, "In33–O218": 3.64, "Zn42–O75": 3.11, "Zn42–O95": 3.93, "Zn45–O225": 3.87, "Zn46–O69": 3.19, "Zn46–O227": 4.03, "Zn46–O242": 2.85, "Zn50–O78": 3.3, "Zn53–O83": 3.45, "Zn55–O95": 2.88, "Zn55–O204": 3.13, "Zn56–O105": 2.77, "Zn58–O73": 3.13, "Zn58–O192": 3.99, "Zn59–O95": 2.73}, "largest_move_of_a_host_atom_angstrom": {"within 5 Å": 2.42, "beyond": 1.51}, "localised_orbitals": [{"eV": 2.36, "spin": "both", "filling": 0.0, "share_on_the_near_atoms": 0.78, "largest_shares": {"N246": 0.38, "O218": 0.18, "O95": 0.14}}], "included_correction_for_periodic_images_eV": 2.45}, {"charge": "+4", "net_spin_moment_mu_B": 1, "atoms": [{"atom": "N246", "bonds_angstrom": {"O218": 1.153}, "iao_charge": 0.15}, {"atom": "O218", "bonds_angstrom": {"N246": 1.153}, "iao_charge": -0.11, "iao_charge_in_the_clean_stack": -0.83}, {"atom": "Ga4", "bonds_angstrom": {"O237": 1.812, "O121": 1.832, "O234": 1.878, "O74": 1.913}, "bond_angles_degrees": [90.3, 95.5, 98.0, 118.0, 122.8, 129.6], "iao_charge": 1.1, "iao_charge_in_the_clean_stack": 1.07}, {"atom": "O79", "bonds_angstrom": {"Ga9": 1.803, "In32": 2.059, "In26": 2.137}, "bond_angles_degrees": [101.5, 119.0, 122.8], "iao_charge": -0.79, "iao_charge_in_the_clean_stack": -0.79}, {"atom": "Ga7", "bonds_angstrom": {"O208": 1.847, "O214": 1.856, "O69": 1.864, "O189": 1.888}, "bond_angles_degrees": [102.8, 103.0, 104.3, 109.8, 113.9, 121.4], "iao_charge": 1.1, "iao_charge_in_the_clean_stack": 1.09}, {"atom": "O68", "bonds_angstrom": {"Zn60": 2.057, "In38": 2.074, "Ga16": 2.13, "In40": 2.169}, "bond_angles_degrees": [90.4, 93.8, 102.0, 103.8, 122.5, 131.3], "iao_charge": -0.9, "iao_charge_in_the_clean_stack": -0.93}, {"atom": "Ga9", "bonds_angstrom": {"O188": 1.799, "O79": 1.803, "O203": 1.859, "O202": 1.948}, "bond_angles_degrees": [85.1, 99.8, 102.9, 114.2, 120.0, 122.9], "iao_charge": 1.07, "iao_charge_in_the_clean_stack": 1.08}, {"atom": "O121", "bonds_angstrom": {"Ga4": 1.832, "Ga13": 1.913, "In27": 2.154}, "bond_angles_degrees": [101.1, 107.2, 116.7], "iao_charge": -0.78, "iao_charge_in_the_clean_stack": -0.75}], "new_bonds_angstrom": {"Ga9–O202": 1.95, "Ga15–O75": 1.86, "Ga15–O204": 1.87, "Ga16–O68": 2.13, "In28–O212": 2.22, "In37–O214": 2.39, "Zn42–O124": 2.12, "Zn43–O232": 2.09, "Zn44–O225": 2.08, "Zn45–O140": 2.16, "Zn46–O73": 2.02, "Zn46–O78": 2.06, "Zn46–O221": 2.01, "Zn49–O224": 2.13, "Zn53–O223": 1.99, "Zn54–O128": 2.18, "Zn55–O189": 2.11, "Zn55–O242": 1.97, "Zn58–O83": 1.99, "Zn58–O188": 1.94, "O218–N246": 1.15}, "broken_bonds_angstrom": {"Ga4–O79": 2.42, "Ga7–O68": 2.74, "Ga9–O121": 2.56, "Ga9–O221": 3.17, "Ga15–O218": 3.23, "In24–O114": 2.8, "In25–O188": 3.42, "In27–O232": 3.95, "In28–O223": 3.09, "In29–O218": 2.65, "In30–O202": 3.66, "In31–O237": 2.98, "In33–O218": 2.66, "Zn42–O75": 2.84, "Zn45–O225": 3.91, "Zn46–O69": 3.11, "Zn46–O227": 4.14, "Zn46–O242": 2.92, "Zn50–O78": 3.28, "Zn53–O83": 3.39, "Zn55–O95": 3.54, "Zn55–O204": 3.31, "Zn56–O105": 2.74, "Zn58–O73": 3.14, "Zn58–O192": 3.97}, "largest_move_of_a_host_atom_angstrom": {"within 5 Å": 2.29, "beyond": 1.49}, "hirshfeld_spins": {"N246": 0.59, "O218": 0.31}, "hyperfine_couplings_MHz": [{"atom": "O218", "isotope": "O-17", "isotropic": -23.3, "principal_values": [-138.0, 31.4, 36.8]}, {"atom": "N246", "isotope": "N-14", "isotropic": 18.9, "principal_values": [-21.4, -18.0, 96.0]}, {"atom": "In29", "isotope": "In-115", "isotropic": 41.7, "principal_values": [36.4, 36.9, 51.6]}, {"atom": "Ga15", "isotope": "Ga-69", "isotropic": -19.0, "principal_values": [-22.8, -22.0, -12.1]}], "localised_orbitals": [{"eV": -0.62, "spin": "up", "filling": 1.0, "share_on_the_near_atoms": 0.95, "largest_shares": {"N246": 0.51, "O218": 0.33}}, {"eV": 2.38, "spin": "up", "filling": 0.0, "share_on_the_near_atoms": 0.91, "largest_shares": {"N246": 0.47, "O218": 0.25, "O95": 0.09}}, {"eV": 2.79, "spin": "down", "filling": 0.0, "share_on_the_near_atoms": 0.93, "largest_shares": {"N246": 0.49, "O218": 0.25, "O95": 0.08}}, {"eV": 3.34, "spin": "down", "filling": 0.0, "share_on_the_near_atoms": 0.66, "largest_shares": {"N246": 0.36, "O218": 0.18}}], "included_correction_for_periodic_images_eV": 1.3}, {"charge": "+3", "net_spin_moment_mu_B": 2, "atoms": [{"atom": "N246", "bonds_angstrom": {"O218": 1.222, "In33": 2.353, "In29": 2.397}, "bond_angles_degrees": [93.0, 120.3, 127.3], "iao_charge": -0.14}, {"atom": "O218", "bonds_angstrom": {"N246": 1.222, "Zn43": 2.273}, "bond_angles_degrees": [113.8], "iao_charge": -0.27, "iao_charge_in_the_clean_stack": -0.83}, {"atom": "Ga4", "bonds_angstrom": {"O237": 1.806, "O121": 1.846, "O234": 1.873, "O74": 1.908}, "bond_angles_degrees": [89.7, 95.7, 98.5, 120.9, 121.6, 129.3], "iao_charge": 1.1, "iao_charge_in_the_clean_stack": 1.07}, {"atom": "O79", "bonds_angstrom": {"Ga9": 1.801, "In32": 2.047, "In26": 2.144}, "bond_angles_degrees": [102.3, 121.0, 124.5], "iao_charge": -0.8, "iao_charge_in_the_clean_stack": -0.79}, {"atom": "Ga9", "bonds_angstrom": {"O79": 1.801, "O188": 1.812, "O203": 1.86, "O202": 2.052, "O121": 2.271}, "iao_charge": 1.07, "iao_charge_in_the_clean_stack": 1.08}, {"atom": "O221", "bonds_angstrom": {"Ga5": 1.859, "Zn46": 2.024, "Zn58": 2.061, "In27": 2.189}, "bond_angles_degrees": [87.0, 92.1, 108.8, 114.5, 120.7, 126.1], "iao_charge": -1.02, "iao_charge_in_the_clean_stack": -0.92}, {"atom": "Ga15", "bonds_angstrom": {"O95": 1.837, "O75": 1.857, "O227": 1.869, "O204": 1.95}, "bond_angles_degrees": [91.4, 92.8, 104.4, 110.7, 116.3, 129.3], "iao_charge": 1.02, "iao_charge_in_the_clean_stack": 1.02}, {"atom": "In24", "bonds_angstrom": {"O108": 2.066, "O205": 2.112, "O209": 2.115, "O208": 2.159, "O178": 2.178}, "iao_charge": 1.22, "iao_charge_in_the_clean_stack": 1.21}], "new_bonds_angstrom": {"Ga9–O202": 2.05, "Ga15–O75": 1.86, "Ga15–O204": 1.95, "Ga16–O68": 2.13, "In29–N246": 2.4, "In33–N246": 2.35, "In37–O214": 2.38, "Zn42–O124": 2.15, "Zn43–O218": 2.27, "Zn43–O232": 2.15, "Zn44–O225": 2.1, "Zn45–O140": 2.15, "Zn46–O73": 2.02, "Zn46–O78": 2.06, "Zn46–O221": 2.02, "Zn49–O224": 2.15, "Zn54–O128": 2.24, "Zn55–O189": 2.13, "Zn55–O242": 1.98, "Zn58–O70": 2.24, "Zn58–O83": 2.12, "Zn58–O188": 1.94, "O218–N246": 1.22}, "broken_bonds_angstrom": {"Ga4–O79": 2.42, "Ga9–O221": 3.07, "Ga15–O218": 2.54, "In24–O114": 2.69, "In25–O188": 3.19, "In27–O232": 3.9, "In29–O218": 3.28, "In30–O202": 3.61, "In31–O237": 2.98, "In33–O218": 3.15, "Zn42–O75": 2.88, "Zn45–O225": 3.75, "Zn46–O69": 3.08, "Zn46–O227": 3.98, "Zn46–O242": 2.96, "Zn50–O78": 3.26, "Zn55–O95": 3.51, "Zn55–O204": 3.2, "Zn56–O105": 2.67, "Zn58–O73": 3.13, "Zn58–O192": 4.04}, "largest_move_of_a_host_atom_angstrom": {"within 5 Å": 2.06, "beyond": 1.5}, "hirshfeld_spins": {"N246": 1.01, "O218": 0.64}, "hyperfine_couplings_MHz": [{"atom": "In29", "isotope": "In-115", "isotropic": 188.0, "principal_values": [176.0, 177.6, 210.3]}, {"atom": "In33", "isotope": "In-115", "isotropic": 90.1, "principal_values": [76.3, 77.5, 116.5]}, {"atom": "O218", "isotope": "O-17", "isotropic": -30.8, "principal_values": [-71.4, -49.9, 28.9]}, {"atom": "N246", "isotope": "N-14", "isotropic": 21.8, "principal_values": [-9.2, 32.4, 42.1]}], "localised_orbitals": [{"eV": 0.06, "spin": "up", "filling": 1.0, "share_on_the_near_atoms": 0.95, "largest_shares": {"N246": 0.47, "O218": 0.33}}, {"eV": 0.13, "spin": "up", "filling": 1.0, "share_on_the_near_atoms": 0.95, "largest_shares": {"N246": 0.45, "O218": 0.31}}, {"eV": 3.82, "spin": "down", "filling": 0.0, "share_on_the_near_atoms": 0.85, "largest_shares": {"N246": 0.42, "O218": 0.2}}], "included_correction_for_periodic_images_eV": 0.51, "near_atoms_angstrom": {"O218": [1.36, 0.0, 0.01], "Zn43": [-0.1, -1.2, -1.25], "O232": [-0.4, -2.03, 0.71], "N246": [2.12, -0.69, 0.68], "Zn44": [-1.37, -0.7, 1.83], "O138": [0.19, 0.07, -2.74], "Ga15": [1.56, 2.51, 0.4], "O87": [-2.26, -1.1, -1.65], "O75": [0.28, 2.86, -0.9], "O227": [0.92, 2.01, 2.08], "O133": [-3.03, 0.02, 1.07], "O211": [0.94, -2.59, -1.99], "In33": [1.27, -2.42, 2.03], "O228": [-2.22, 1.54, -2.22], "In21": [-0.34, 2.17, -2.78], "O95": [3.19, 2.14, -0.38], "O88": [-2.12, 2.75, 1.85], "In40": [-0.81, 2.14, 3.38], "In29": [3.93, -2.03, -0.12], "O204": [1.67, 4.39, 0.88], "In27": [-1.46, -1.75, 4.45], "Zn46": [1.32, -0.66, 5.01], "O221": [-0.43, -0.64, 6.03], "O74": [-4.97, -1.17, 3.61], "O121": [-3.21, -1.17, 5.59], "Ga5": [-1.24, 0.96, 6.51], "Ga4": [-4.74, -2.14, 5.23], "Zn58": [0.45, -1.99, 7.33], "O234": [4.51, -1.87, 5.85], "O208": [2.11, 3.16, 6.86], "O108": [4.65, 3.41, 5.4], "O237": [-4.72, -3.95, 5.26], "O203": [-2.44, 0.07, 7.9], "O188": [-1.26, -2.82, 7.74], "Ga9": [-2.74, -1.76, 7.73], "O79": [-4.34, -2.57, 7.58], "In24": [4.14, 3.69, 7.38], "In32": [-4.47, -4.59, 7.31], "O205": [-4.89, 4.45, 7.46], "O178": [5.44, 2.3, 8.44], "O202": [-2.89, -1.61, 9.77], "In26": [4.98, -2.17, 8.84], "O209": [3.29, 4.71, 9.03]}}, {"charge": "+2", "net_spin_moment_mu_B": 1, "atoms": [{"atom": "N246", "bonds_angstrom": {"O218": 1.343, "Ga15": 1.933, "Zn43": 1.996}, "bond_angles_degrees": [109.3, 117.9, 132.3], "iao_charge": -0.44}, {"atom": "Ga4", "bonds_angstrom": {"O237": 1.801, "O121": 1.852, "O234": 1.869, "O74": 1.886}, "bond_angles_degrees": [91.3, 97.5, 100.4, 116.2, 125.7, 126.6], "iao_charge": 1.09, "iao_charge_in_the_clean_stack": 1.07}, {"atom": "O79", "bonds_angstrom": {"Ga9": 1.799, "In32": 2.027, "In26": 2.116}, "bond_angles_degrees": [104.4, 122.1, 126.9], "iao_charge": -0.8, "iao_charge_in_the_clean_stack": -0.79}, {"atom": "Ga9", "bonds_angstrom": {"O79": 1.799, "O188": 1.817, "O203": 1.862, "O202": 2.144, "O121": 2.157}, "iao_charge": 1.07, "iao_charge_in_the_clean_stack": 1.08}, {"atom": "O221", "bonds_angstrom": {"Ga5": 1.859, "Zn46": 2.039, "Zn58": 2.048, "In27": 2.192}, "bond_angles_degrees": [87.8, 91.7, 110.3, 114.6, 118.4, 126.0], "iao_charge": -1.02, "iao_charge_in_the_clean_stack": -0.92}, {"atom": "Ga15", "bonds_angstrom": {"O75": 1.87, "O95": 1.872, "O227": 1.893, "N246": 1.933}, "bond_angles_degrees": [101.2, 101.9, 104.7, 109.3, 113.8, 124.6], "iao_charge": 0.99, "iao_charge_in_the_clean_stack": 1.02}, {"atom": "O218", "bonds_angstrom": {"N246": 1.343, "In33": 2.252, "In29": 2.289}, "bond_angles_degrees": [95.9, 115.0, 124.8], "iao_charge": -0.45, "iao_charge_in_the_clean_stack": -0.83}, {"atom": "In24", "bonds_angstrom": {"O108": 2.06, "O209": 2.112, "O205": 2.127, "O208": 2.161, "O178": 2.183}, "iao_charge": 1.21, "iao_charge_in_the_clean_stack": 1.21}], "new_bonds_angstrom": {"Ga9–O202": 2.14, "Ga15–O75": 1.87, "Ga15–N246": 1.93, "Ga16–O68": 2.06, "In23–O204": 2.27, "In31–O125": 2.47, "In37–O214": 2.25, "Zn42–O124": 2.24, "Zn43–N246": 2.0, "Zn44–O225": 2.13, "Zn45–O140": 2.13, "Zn46–O73": 2.02, "Zn46–O78": 2.07, "Zn46–O221": 2.04, "Zn49–O224": 2.14, "Zn51–O213": 2.21, "Zn54–O128": 2.18, "Zn55–O189": 2.11, "Zn55–O242": 2.03, "Zn58–O70": 2.25, "Zn58–O83": 2.1, "Zn58–O188": 1.95, "O218–N246": 1.34}, "broken_bonds_angstrom": {"Ga4–O79": 2.57, "Ga9–O221": 3.0, "Ga15–O218": 2.69, "In24–O114": 2.68, "In25–O188": 3.17, "In27–O232": 3.82, "In30–O202": 3.58, "In31–O237": 3.13, "Zn42–O75": 2.69, "Zn45–O225": 3.59, "Zn46–O69": 2.96, "Zn46–O227": 3.91, "Zn46–O242": 3.04, "Zn50–O78": 3.25, "Zn55–O95": 3.3, "Zn55–O204": 3.05, "Zn56–O105": 2.7, "Zn58–O73": 3.15, "Zn58–O192": 4.06, "Zn60–O68": 2.52}, "largest_move_of_a_host_atom_angstrom": {"within 5 Å": 1.4, "beyond": 1.51}, "hirshfeld_spins": {"N246": 0.65, "O218": 0.2}, "hyperfine_couplings_MHz": [{"atom": "In29", "isotope": "In-115", "isotropic": 176.4, "principal_values": [167.8, 168.9, 192.7]}, {"atom": "Ga15", "isotope": "Ga-69", "isotropic": -133.4, "principal_values": [-138.5, -134.3, -127.5]}, {"atom": "N246", "isotope": "N-14", "isotropic": 36.0, "principal_values": [-3.5, -0.7, 112.0]}, {"atom": "O218", "isotope": "O-17", "isotropic": -19.5, "principal_values": [-88.8, 13.6, 16.7]}], "localised_orbitals": [{"eV": 0.15, "spin": "up", "filling": 1.0, "share_on_the_near_atoms": 0.94, "largest_shares": {"N246": 0.49, "O218": 0.29}}, {"eV": 0.38, "spin": "up", "filling": 1.0, "share_on_the_near_atoms": 0.94, "largest_shares": {"N246": 0.33, "O218": 0.29, "Zn43": 0.07, "Ga15": 0.05}}, {"eV": 0.66, "spin": "down", "filling": 1.0, "share_on_the_near_atoms": 0.94, "largest_shares": {"N246": 0.34, "O218": 0.28, "Zn43": 0.08, "Ga15": 0.06}}, {"eV": 3.61, "spin": "down", "filling": 0.0, "share_on_the_near_atoms": 0.42, "largest_shares": {"N246": 0.21, "O218": 0.06}}, {"eV": 3.81, "spin": "down", "filling": 0.0, "share_on_the_near_atoms": 0.57, "largest_shares": {"N246": 0.33, "O218": 0.09}}], "included_correction_for_periodic_images_eV": 0.1}, {"charge": "+1", "net_spin_moment_mu_B": 0, "atoms": [{"atom": "N246", "bonds_angstrom": {"O218": 1.472, "Ga15": 1.88, "Zn44": 1.979, "Zn43": 1.981}, "bond_angles_degrees": [99.2, 101.6, 111.0, 111.3, 114.2, 119.9], "iao_charge": -0.84}, {"atom": "Ga15", "bonds_angstrom": {"O227": 1.855, "N246": 1.88, "O95": 1.886, "O75": 1.947}, "bond_angles_degrees": [92.4, 99.8, 106.0, 115.1, 115.2, 127.8], "iao_charge": 0.96, "iao_charge_in_the_clean_stack": 1.02}, {"atom": "O218", "bonds_angstrom": {"N246": 1.472, "In33": 2.169, "In29": 2.247}, "bond_angles_degrees": [98.9, 123.7, 135.4], "iao_charge": -0.54, "iao_charge_in_the_clean_stack": -0.83}, {"atom": "In35", "bonds_angstrom": {"O122": 2.069, "O133": 2.08, "O225": 2.091, "O74": 2.113, "O187": 2.299}, "iao_charge": 1.16, "iao_charge_in_the_clean_stack": 1.15}, {"atom": "O119", "bonds_angstrom": {"Ga10": 1.828, "Zn59": 1.961, "In29": 2.18}, "bond_angles_degrees": [96.7, 116.1, 145.5], "iao_charge": -0.96, "iao_charge_in_the_clean_stack": -0.95}, {"atom": "Zn46", "bonds_angstrom": {"O192": 1.935, "O242": 1.965, "O69": 1.977, "O73": 2.227}, "bond_angles_degrees": [83.9, 88.8, 97.2, 105.6, 112.1, 142.3], "iao_charge": 1.52, "iao_charge_in_the_clean_stack": 1.52}, {"atom": "O227", "bonds_angstrom": {"Ga15": 1.855, "Zn55": 2.006, "In40": 2.123}, "bond_angles_degrees": [87.9, 125.3, 135.2], "iao_charge": -0.98, "iao_charge_in_the_clean_stack": -1.03}], "new_bonds_angstrom": {"Ga15–O75": 1.95, "Ga15–N246": 1.88, "Zn43–N246": 1.98, "Zn44–N246": 1.98, "Zn46–O73": 2.23, "O218–N246": 1.47}, "broken_bonds_angstrom": {"Ga15–O218": 2.57, "In35–O119": 2.96, "Zn46–O227": 2.73}, "largest_move_of_a_host_atom_angstrom": {"within 5 Å": 0.96, "beyond": 0.31}, "localised_orbitals": [{"eV": -0.16, "spin": "both", "filling": 1.0, "share_on_the_near_atoms": 0.82, "largest_shares": {"O218": 0.29, "N246": 0.26, "Zn44": 0.07, "O232": 0.06}}, {"eV": 0.17, "spin": "both", "filling": 1.0, "share_on_the_near_atoms": 0.91, "largest_shares": {"N246": 0.33, "O218": 0.3, "Zn43": 0.09}}], "included_correction_for_periodic_images_eV": 0.09}, {"charge": "0", "net_spin_moment_mu_B": 1, "atoms": [{"atom": "N246", "bonds_angstrom": {"Ga15": 1.869, "Zn44": 1.913, "Zn43": 1.929}, "bond_angles_degrees": [109.9, 114.7, 124.8], "iao_charge": -1.01}], "new_bonds_angstrom": {"Ga15–N246": 1.87, "Zn43–N246": 1.93, "Zn44–N246": 1.91}, "largest_move_of_a_host_atom_angstrom": {"within 5 Å": 0.1, "beyond": 0.08}, "hirshfeld_spins": {"N246": 0.8}, "hyperfine_couplings_MHz": [{"atom": "Ga15", "isotope": "Ga-69", "isotropic": -146.5, "principal_values": [-153.1, -149.2, -137.0]}, {"atom": "N246", "isotope": "N-14", "isotropic": 37.6, "principal_values": [-3.3, -2.7, 118.8]}, {"atom": "Zn44", "isotope": "Zn-67", "isotropic": -35.0, "principal_values": [-39.9, -33.8, -31.3]}, {"atom": "Zn43", "isotope": "Zn-67", "isotropic": -32.5, "principal_values": [-37.6, -30.5, -29.3]}], "localised_orbitals": [{"eV": 3.43, "spin": "down", "filling": 0.0, "share_on_the_near_atoms": 0.88, "largest_shares": {"N246": 0.64}}], "included_correction_for_periodic_images_eV": 0.0}, {"charge": "−1", "net_spin_moment_mu_B": 0, "atoms": [{"atom": "N246", "bonds_angstrom": {"Ga15": 1.86, "Zn43": 1.885, "Zn44": 1.901, "In21": 2.17}, "bond_angles_degrees": [89.0, 101.8, 109.8, 111.1, 115.1, 125.9], "iao_charge": -1.33}, {"atom": "In21", "bonds_angstrom": {"O75": 2.008, "O228": 2.032, "O138": 2.14, "N246": 2.17, "O71": 2.271}, "iao_charge": 1.18, "iao_charge_in_the_clean_stack": 1.28}, {"atom": "O199", "bonds_angstrom": {"Si158": 1.605, "In34": 2.079}, "bond_angles_degrees": [120.1], "iao_charge": -0.93, "iao_charge_in_the_clean_stack": -0.89}, {"atom": "Zn43", "bonds_angstrom": {"O211": 1.776, "N246": 1.885, "O138": 1.988}, "bond_angles_degrees": [98.2, 102.8, 157.4], "iao_charge": 1.46, "iao_charge_in_the_clean_stack": 1.53}, {"atom": "O87", "bonds_angstrom": {"Si155": 1.619, "Ga8": 1.786}, "bond_angles_degrees": [143.7], "iao_charge": -0.89, "iao_charge_in_the_clean_stack": -0.93}], "new_bonds_angstrom": {"Ga15–N246": 1.86, "In21–N246": 2.17, "Zn43–N246": 1.89, "Zn44–N246": 1.9}, "broken_bonds_angstrom": {"In21–O199": 3.24, "Zn43–O87": 3.01}, "largest_move_of_a_host_atom_angstrom": {"within 5 Å": 1.16, "beyond": 0.32}, "localised_orbitals": [{"eV": 0.19, "spin": "both", "filling": 1.0, "share_on_the_near_atoms": 0.74, "largest_shares": {"N246": 0.22, "O138": 0.19, "Zn43": 0.09, "O211": 0.09}}, {"eV": 0.36, "spin": "both", "filling": 1.0, "share_on_the_near_atoms": 0.87, "largest_shares": {"N246": 0.36, "O75": 0.13, "O211": 0.08}}], "included_correction_for_periodic_images_eV": 0.12}], "higher_forms_with_the_passivant": {"charge +5": {"HSE06": [{"eV_higher": 0.06, "net_spin_moment_mu_B": 0, "new_bonds_angstrom": {"Ga9–O202": 1.93, "Ga15–O75": 1.82, "Ga15–O204": 1.83, "Ga16–O68": 2.16, "In23–O185": 2.36, "In28–O212": 2.22, "In37–O214": 2.42, "Zn42–O124": 2.09, "Zn43–O232": 2.03, "Zn44–O225": 2.07, "Zn45–O140": 2.14, "Zn46–O73": 2.01, "Zn46–O78": 2.06, "Zn46–O221": 2.01, "Zn49–O224": 2.14, "Zn53–O223": 1.99, "Zn54–O128": 2.19, "Zn55–O189": 2.14, "Zn55–O242": 1.98, "Zn58–O70": 2.29, "Zn58–O83": 1.98, "Zn58–O188": 1.94, "O95–N246": 1.36, "O218–N246": 1.18}, "broken_bonds_angstrom": {"Ga7–O68": 2.77, "Ga9–O121": 2.55, "Ga9–O221": 3.17, "Ga15–O218": 3.01, "In24–O114": 2.84, "In25–O188": 3.46, "In27–O232": 3.97, "In28–O223": 3.09, "In29–O218": 2.97, "In30–O202": 3.7, "In31–O237": 2.93, "In33–O218": 2.97, "Zn42–O75": 2.95, "Zn45–O225": 4.01, "Zn46–O69": 3.12, "Zn46–O227": 4.07, "Zn46–O242": 2.89, "Zn50–O78": 3.3, "Zn53–O83": 3.41, "Zn55–O95": 3.49, "Zn55–O204": 3.23, "Zn56–O105": 2.73, "Zn58–O73": 3.14, "Zn58–O192": 3.98, "Zn59–O95": 3.16}}], "r²SCAN": [{"eV_higher": 0.11, "net_spin_moment_mu_B": 0, "new_bonds_angstrom": {"Ga9–O202": 1.94, "Ga15–O75": 1.82, "Ga15–O204": 1.83, "Ga16–O68": 2.12, "In23–O185": 2.39, "In28–O212": 2.23, "In37–O214": 2.39, "Zn42–O124": 2.12, "Zn43–O232": 2.02, "Zn44–O225": 2.07, "Zn46–O73": 2.0, "Zn46–O78": 2.07, "Zn46–O221": 2.02, "Zn49–O224": 2.16, "Zn53–O223": 2.0, "Zn54–O128": 2.19, "Zn55–O189": 2.14, "Zn55–O242": 1.98, "Zn58–O70": 2.27, "Zn58–O83": 1.99, "Zn58–O188": 1.94, "O95–N246": 1.42, "O218–N246": 1.19}, "broken_bonds_angstrom": {"Ga7–O68": 2.77, "Ga9–O121": 2.47, "Ga9–O221": 3.15, "Ga15–O218": 3.03, "Ga20–O242": 2.86, "In24–O114": 2.79, "In25–O188": 3.49, "In27–O232": 3.97, "In28–O223": 3.05, "In29–O218": 2.92, "In30–O202": 3.73, "In31–O237": 2.82, "In33–O218": 2.95, "Zn42–O75": 2.94, "Zn45–O225": 4.02, "Zn46–O69": 3.12, "Zn46–O227": 4.06, "Zn46–O242": 2.83, "Zn50–O78": 3.27, "Zn53–O83": 3.38, "Zn55–O95": 3.47, "Zn55–O204": 3.24, "Zn56–O105": 2.73, "Zn58–O73": 3.12, "Zn58–O192": 3.97, "Zn59–O95": 3.09}}]}, "charge +4": {"r²SCAN": [{"eV_higher": 0.09, "net_spin_moment_mu_B": 1, "new_bonds_angstrom": {"Ga9–O202": 1.95, "Ga15–O75": 1.87, "Ga15–O204": 1.87, "Ga16–O68": 2.1, "In28–O212": 2.23, "In29–N246": 2.51, "In37–O214": 2.38, "Zn42–O124": 2.13, "Zn43–O232": 2.12, "Zn44–O225": 2.08, "Zn46–O73": 2.0, "Zn46–O78": 2.07, "Zn46–O221": 2.02, "Zn49–O224": 2.16, "Zn53–O223": 2.0, "Zn54–O128": 2.18, "Zn55–O189": 2.11, "Zn55–O242": 1.97, "Zn58–O70": 2.28, "Zn58–O83": 1.99, "Zn58–O188": 1.94, "O218–N246": 1.15}, "broken_bonds_angstrom": {"Ga7–O68": 2.72, "Ga9–O121": 2.51, "Ga9–O221": 3.14, "Ga13–O74": 2.6, "Ga15–O218": 2.63, "Ga20–O242": 2.78, "In24–O114": 2.72, "In25–O188": 3.46, "In27–O232": 3.95, "In28–O223": 3.05, "In29–O218": 3.25, "In30–O202": 3.69, "In31–O237": 2.89, "In33–O218": 3.55, "Zn42–O75": 2.82, "Zn45–O225": 3.89, "Zn46–O69": 3.07, "Zn46–O227": 4.12, "Zn46–O242": 2.86, "Zn50–O78": 3.23, "Zn53–O83": 3.37, "Zn55–O95": 3.54, "Zn55–O204": 3.35, "Zn56–O105": 2.74, "Zn58–O73": 3.12, "Zn58–O192": 3.95}}, {"eV_higher": 0.17, "net_spin_moment_mu_B": 1, "new_bonds_angstrom": {"Ga9–O202": 2.03, "Ga15–O75": 1.86, "Ga15–O204": 1.88, "Zn42–O124": 2.12, "Zn43–O232": 2.08, "Zn44–O225": 2.08, "Zn46–O73": 1.98, "Zn46–O78": 2.08, "Zn46–O221": 2.03, "Zn49–O224": 2.2, "Zn55–O189": 2.11, "Zn55–O242": 1.98, "Zn58–O70": 2.25, "Zn58–O83": 2.13, "Zn58–O188": 1.94, "O218–N246": 1.18}, "broken_bonds_angstrom": {"Ga9–O221": 3.12, "Ga15–O218": 3.28, "Ga20–O242": 2.79, "In24–O114": 2.69, "In25–O188": 3.05, "In27–O232": 3.97, "In29–O218": 2.52, "In30–O202": 3.58, "In31–O237": 3.1, "In33–O218": 2.62, "Zn42–O75": 2.86, "Zn45–O225": 3.91, "Zn46–O69": 2.96, "Zn46–O227": 4.02, "Zn46–O242": 2.94, "Zn50–O78": 3.24, "Zn55–O95": 3.52, "Zn55–O204": 3.23, "Zn58–O73": 3.14, "Zn58–O192": 4.07}}, {"eV_higher": 0.59, "net_spin_moment_mu_B": 1, "new_bonds_angstrom": {"Ga9–O202": 1.97, "Ga15–O75": 1.88, "Ga15–O204": 1.96, "Ga16–O68": 2.01, "In28–O212": 2.23, "In37–O214": 2.33, "Zn42–O124": 2.21, "Zn43–O218": 2.12, "Zn43–O232": 2.15, "Zn44–O225": 2.11, "Zn45–O140": 2.07, "Zn46–O73": 2.02, "Zn46–O78": 2.08, "Zn46–O221": 2.03, "Zn49–O224": 2.14, "Zn51–O213": 2.26, "Zn53–O223": 2.0, "Zn54–O128": 2.2, "Zn55–O242": 1.99, "Zn58–O70": 2.25, "Zn58–O83": 2.01, "Zn58–O188": 1.94, "O95–N246": 1.4, "O218–N246": 1.35}, "broken_bonds_angstrom": {"Ga7–O68": 2.8, "Ga9–O121": 2.35, "Ga9–O221": 3.12, "Ga20–O242": 2.9, "In24–O114": 2.6, "In25–O188": 3.5, "In27–O232": 3.91, "In28–O223": 3.05, "In29–O218": 3.94, "In30–O202": 3.71, "In33–O218": 3.6, "Zn42–O75": 2.4, "Zn42–O95": 3.77, "Zn45–O225": 3.85, "Zn46–O69": 3.23, "Zn46–O227": 4.17, "Zn46–O242": 2.8, "Zn50–O78": 3.25, "Zn53–O83": 3.41, "Zn55–O95": 2.43, "Zn55–O204": 3.15, "Zn56–O105": 2.79, "Zn58–O73": 3.1, "Zn58–O192": 3.95, "Zn59–O95": 2.55}}]}, "charge +3": {"HSE06": [{"eV_higher": 0.07, "net_spin_moment_mu_B": 2, "new_bonds_angstrom": {"Ga9–O202": 2.04, "Ga15–O75": 1.86, "Ga15–O204": 2.0, "Ga16–O68": 2.1, "In37–O214": 2.34, "Zn42–O124": 2.16, "Zn43–O232": 2.19, "Zn43–N246": 2.23, "Zn44–O225": 2.11, "Zn45–O140": 2.13, "Zn46–O73": 2.02, "Zn46–O78": 2.06, "Zn46–O221": 2.03, "Zn49–O224": 2.16, "Zn51–O213": 2.27, "Zn54–O128": 2.2, "Zn55–O189": 2.12, "Zn55–O242": 1.98, "Zn58–O70": 2.22, "Zn58–O83": 2.12, "Zn58–O188": 1.95, "O218–N246": 1.24}, "broken_bonds_angstrom": {"Ga4–O79": 2.43, "Ga9–O221": 3.07, "Ga15–O218": 3.12, "In24–O114": 2.67, "In25–O188": 3.22, "In27–O232": 3.88, "In30–O202": 3.62, "In31–O237": 2.96, "Zn42–O75": 2.88, "Zn45–O225": 3.72, "Zn46–O69": 3.07, "Zn46–O227": 3.97, "Zn46–O242": 2.96, "Zn50–O78": 3.26, "Zn55–O95": 3.5, "Zn55–O204": 3.19, "Zn56–O105": 2.69, "Zn58–O73": 3.14, "Zn58–O192": 4.03}}], "r²SCAN": [{"eV_higher": 0.54, "net_spin_moment_mu_B": 2, "new_bonds_angstrom": {"Ga15–O75": 1.83, "Ga15–N246": 2.04, "Zn42–O124": 2.12, "Zn43–O232": 2.25, "Zn43–N246": 2.17, "Zn44–O225": 2.12, "Zn46–O73": 1.98, "Zn46–O78": 2.19, "Zn46–O221": 2.08, "Zn55–O189": 2.06, "Zn58–O70": 2.24, "Zn58–O83": 2.1, "Zn58–O188": 2.04, "O218–N246": 1.25}, "broken_bonds_angstrom": {"Ga4–O79": 2.69, "Ga9–O221": 2.75, "Ga15–O218": 2.78, "Ga17–O181": 2.63, "In24–O114": 2.81, "In27–O232": 3.84, "In31–O237": 3.33, "Zn42–O75": 2.82, "Zn45–O225": 3.73, "Zn46–O69": 2.5, "Zn46–O227": 3.8, "Zn46–O242": 2.81, "Zn50–O78": 3.28, "Zn55–O95": 3.09, "Zn58–O73": 3.03, "Zn58–O192": 4.13}}, {"eV_higher": 0.58, "net_spin_moment_mu_B": 0, "new_bonds_angstrom": {"Ga9–O202": 2.04, "Ga15–O75": 1.87, "Ga15–O204": 2.06, "Ga15–N246": 2.11, "Ga16–O68": 2.03, "In37–O214": 2.27, "Zn42–O124": 2.19, "Zn43–O232": 2.21, "Zn43–N246": 2.15, "Zn44–O225": 2.1, "Zn45–O140": 2.09, "Zn46–O73": 2.0, "Zn46–O78": 2.07, "Zn46–O221": 2.04, "Zn49–O224": 2.2, "Zn51–O213": 2.18, "Zn54–O128": 2.17, "Zn55–O189": 2.12, "Zn55–O242": 1.98, "Zn58–O70": 2.19, "Zn58–O83": 2.11, "Zn58–O188": 1.95, "O218–N246": 1.23}, "broken_bonds_angstrom": {"Ga6–O115": 2.34, "Ga9–O221": 3.05, "Ga15–O218": 2.76, "Ga20–O242": 2.81, "In24–O114": 2.56, "In25–O188": 3.32, "In27–O232": 3.84, "In29–O218": 2.87, "In30–O202": 3.65, "In31–O237": 2.84, "Zn42–O75": 2.85, "Zn45–O225": 3.66, "Zn46–O69": 3.01, "Zn46–O227": 4.0, "Zn46–O242": 2.91, "Zn50–O78": 3.22, "Zn55–O95": 3.5, "Zn55–O204": 3.2, "Zn56–O105": 2.7, "Zn58–O73": 3.14, "Zn58–O192": 4.01, "Zn60–O68": 2.51}}, {"eV_higher": 1.14, "net_spin_moment_mu_B": 0, "new_bonds_angstrom": {"Ga15–O75": 1.84, "Ga15–N246": 2.0, "Zn42–O124": 2.14, "Zn43–N246": 2.07, "Zn44–O225": 2.13, "Zn46–O73": 1.98, "Zn46–O78": 2.21, "Zn46–O221": 2.08, "Zn55–O189": 2.08, "Zn58–O70": 2.24, "Zn58–O83": 2.1, "Zn58–O188": 2.05, "O218–N246": 1.23}, "broken_bonds_angstrom": {"Ga4–O79": 2.71, "Ga9–O221": 2.75, "Ga15–O218": 2.6, "Ga17–O181": 2.63, "In24–O114": 2.8, "In27–O232": 3.77, "In29–O218": 2.56, "In31–O237": 3.31, "Zn42–O75": 2.76, "Zn45–O225": 3.68, "Zn46–O69": 2.47, "Zn46–O227": 3.86, "Zn46–O242": 2.8, "Zn50–O78": 3.27, "Zn55–O95": 3.05, "Zn58–O73": 3.02, "Zn58–O192": 4.12}}, {"eV_higher": 1.54, "net_spin_moment_mu_B": 0, "new_bonds_angstrom": {"Ga15–O75": 1.84, "Ga15–N246": 2.01, "Zn42–O124": 2.21, "Zn44–N246": 2.11, "Zn46–O73": 2.03, "Zn55–O189": 2.1, "Zn58–O83": 2.12, "O218–N246": 1.23}, "broken_bonds_angstrom": {"Ga15–O218": 2.74, "In27–O225": 2.83, "In29–O218": 2.75, "In35–O119": 3.14, "Zn42–O75": 2.67, "Zn46–O227": 3.33, "Zn55–O95": 2.82, "Zn58–O192": 3.5}}, {"eV_higher": 1.95, "net_spin_moment_mu_B": 0, "new_bonds_angstrom": {"Ga15–O222": 2.01, "Ga15–N246": 2.09, "In40–O224": 2.22, "Zn44–N246": 2.11, "Zn46–O73": 2.13, "O227–N246": 1.22}, "broken_bonds_angstrom": {"Ga15–O227": 2.69, "In40–O227": 2.75, "Zn46–O227": 3.22, "Zn55–O227": 2.7, "Zn59–O222": 2.35}}]}, "charge +2": {"HSE06": [{"eV_higher": 0.08, "net_spin_moment_mu_B": 1, "new_bonds_angstrom": {"Ga15–O75": 1.88, "Ga15–N246": 1.91, "Zn42–O124": 2.21, "Zn43–N246": 1.99, "Zn44–O225": 2.16, "Zn46–O73": 2.0, "Zn46–O78": 2.16, "Zn46–O221": 2.08, "Zn51–O213": 2.05, "Zn55–O189": 2.14, "Zn58–O70": 2.26, "Zn58–O83": 2.12, "Zn58–O188": 2.05, "O218–N246": 1.34}, "broken_bonds_angstrom": {"Ga4–O79": 2.82, "Ga9–O221": 2.7, "Ga15–O218": 2.61, "Ga17–O181": 2.61, "In24–O114": 2.81, "In27–O232": 3.73, "In31–O237": 3.33, "Zn42–O75": 2.62, "Zn45–O225": 3.63, "Zn46–O69": 2.51, "Zn46–O227": 3.88, "Zn46–O242": 2.86, "Zn50–O78": 3.26, "Zn51–O106": 2.96, "Zn55–O95": 2.93, "Zn58–O73": 3.02, "Zn58–O192": 4.12}}], "r²SCAN": [{"eV_higher": 0.09, "net_spin_moment_mu_B": 1, "new_bonds_angstrom": {"Ga15–O75": 1.88, "Ga15–N246": 1.9, "Zn42–O124": 2.22, "Zn43–N246": 1.98, "Zn44–O225": 2.18, "Zn46–O73": 1.98, "Zn46–O78": 2.18, "Zn46–O221": 2.1, "Zn51–O213": 2.07, "Zn55–O189": 2.14, "Zn58–O70": 2.26, "Zn58–O83": 2.11, "Zn58–O188": 2.05, "O218–N246": 1.36}, "broken_bonds_angstrom": {"Ga4–O79": 2.82, "Ga9–O221": 2.68, "Ga13–O74": 2.63, "Ga15–O218": 2.61, "Ga17–O181": 2.52, "In24–O114": 2.76, "In27–O232": 3.71, "In31–O237": 3.34, "Zn42–O75": 2.59, "Zn45–O225": 3.59, "Zn46–O69": 2.47, "Zn46–O227": 3.87, "Zn46–O242": 2.85, "Zn50–O78": 3.23, "Zn51–O106": 2.87, "Zn55–O95": 2.92, "Zn58–O73": 3.01, "Zn58–O192": 4.12}}, {"eV_higher": 0.13, "net_spin_moment_mu_B": 1, "new_bonds_angstrom": {"Ga15–O75": 1.89, "Ga15–N246": 1.95, "Zn42–O124": 2.26, "Zn43–N246": 2.17, "Zn44–N246": 2.1, "Zn46–O73": 1.98, "Zn46–O78": 2.19, "Zn46–O221": 2.11, "Zn51–O213": 2.06, "Zn55–O189": 2.15, "Zn58–O70": 2.23, "Zn58–O83": 2.14, "Zn58–O188": 2.05, "O218–N246": 1.34}, "broken_bonds_angstrom": {"Ga4–O79": 2.85, "Ga9–O221": 2.53, "Ga13–O74": 2.66, "Ga15–O218": 2.62, "Ga17–O181": 2.56, "In24–O114": 2.64, "In27–O232": 3.11, "In31–O237": 3.2, "In35–O119": 2.99, "Zn42–O75": 2.48, "Zn44–O89": 3.18, "Zn46–O227": 3.99, "Zn46–O242": 2.86, "Zn50–O78": 3.17, "Zn51–O106": 2.93, "Zn55–O95": 2.93, "Zn58–O73": 3.02, "Zn58–O192": 4.06}}, {"eV_higher": 0.21, "net_spin_moment_mu_B": 1, "new_bonds_angstrom": {"Ga15–O75": 1.89, "Ga15–N246": 1.95, "Zn43–N246": 2.2, "Zn44–N246": 2.07, "Zn46–O73": 2.05, "Zn58–O83": 2.13, "O218–N246": 1.34}, "broken_bonds_angstrom": {"Ga15–O218": 2.64, "In29–O218": 2.51, "In35–O119": 3.06, "Zn42–O75": 2.43, "Zn46–O227": 3.27, "Zn55–O95": 2.54, "Zn58–O192": 3.41}}, {"eV_higher": 0.28, "net_spin_moment_mu_B": 1, "new_bonds_angstrom": {"Ga15–O75": 1.89, "Ga15–N246": 1.95, "Zn43–N246": 2.21, "Zn44–N246": 2.07, "Zn46–O73": 2.16, "O218–N246": 1.34}, "broken_bonds_angstrom": {"Ga15–O218": 2.63, "In29–O218": 2.5, "In35–O119": 3.03, "Zn42–O75": 2.42, "Zn46–O227": 2.97}}, {"eV_higher": 0.44, "net_spin_moment_mu_B": 1, "new_bonds_angstrom": {"Ga9–O202": 2.12, "Ga15–O75": 1.85, "Ga16–O68": 2.07, "In23–O204": 2.28, "In29–N246": 2.18, "In31–O125": 2.45, "In33–N246": 2.19, "In37–O214": 2.27, "Zn42–O124": 2.22, "Zn43–O218": 2.1, "Zn43–O232": 2.17, "Zn44–O225": 2.13, "Zn46–O73": 2.0, "Zn46–O78": 2.08, "Zn46–O221": 2.04, "Zn49–O224": 2.16, "Zn51–O213": 2.22, "Zn54–O128": 2.2, "Zn55–O189": 2.1, "Zn55–O242": 2.04, "Zn58–O70": 2.27, "Zn58–O83": 2.09, "Zn58–O188": 1.95, "O218–N246": 1.35}, "broken_bonds_angstrom": {"Ga4–O79": 2.48, "Ga9–O221": 2.99, "Ga20–O242": 2.85, "In24–O114": 2.6, "In25–O188": 3.21, "In27–O232": 3.89, "In29–O218": 3.13, "In30–O202": 3.6, "In31–O237": 3.12, "In33–O218": 3.13, "Zn42–O75": 2.8, "Zn45–O225": 3.62, "Zn46–O69": 2.94, "Zn46–O227": 3.81, "Zn46–O242": 3.01, "Zn50–O78": 3.21, "Zn55–O95": 3.29, "Zn55–O204": 2.98, "Zn56–O105": 2.69, "Zn58–O73": 3.14, "Zn58–O192": 4.02, "Zn60–O68": 2.5}}, {"eV_higher": 0.9, "net_spin_moment_mu_B": 1, "new_bonds_angstrom": {"Ga15–N246": 1.89, "In40–O224": 2.34, "Zn44–N246": 1.98, "Zn46–O73": 2.18, "O227–N246": 1.36}, "broken_bonds_angstrom": {"Ga15–O227": 2.52, "Zn46–O227": 2.81, "Zn55–O227": 2.44}}]}, "charge +1": {"r²SCAN": [{"eV_higher": 0.06, "net_spin_moment_mu_B": 0, "new_bonds_angstrom": {"Ga15–O75": 1.95, "Ga15–N246": 1.88, "Zn43–N246": 1.97, "Zn44–N246": 1.97, "Zn46–O73": 2.08, "Zn58–O83": 2.15, "O218–N246": 1.5}, "broken_bonds_angstrom": {"Ga15–O218": 2.57, "In35–O119": 2.97, "Zn44–O89": 2.68, "Zn46–O227": 3.15, "Zn58–O192": 3.28}}, {"eV_higher": 0.83, "net_spin_moment_mu_B": 0, "new_bonds_angstrom": {"Ga15–N246": 1.88, "Zn43–N246": 1.9, "Zn44–N246": 1.9}}, {"eV_higher": 1.47, "net_spin_moment_mu_B": 0, "new_bonds_angstrom": {"Ga15–N246": 1.92, "In40–N246": 2.29, "Zn44–N246": 2.06, "O227–N246": 1.63}, "broken_bonds_angstrom": {"In40–O227": 2.89}}]}, "charge −1": {"r²SCAN": [{"eV_higher": 0.65, "net_spin_moment_mu_B": 0, "new_bonds_angstrom": {"Ga15–N246": 1.85, "In21–O87": 2.38, "In21–O211": 2.07, "In21–N246": 2.04, "In23–O185": 2.3, "Zn43–O89": 2.25, "Zn43–O133": 1.93, "Zn43–O232": 1.93, "Zn43–N246": 1.91, "Zn44–O75": 1.87, "Zn44–O88": 2.05, "Zn44–O228": 2.06, "Zn44–N246": 1.92, "Zn51–O92": 2.25}, "broken_bonds_angstrom": {"Ga7–O68": 2.63, "In21–O71": 2.59, "In21–O75": 3.92, "In21–O199": 5.16, "In21–O228": 2.81, "In34–O185": 2.93, "Zn43–O87": 3.45, "Zn43–O138": 5.17, "Zn43–O211": 3.73, "Zn44–O89": 4.17, "Zn44–O133": 3.37, "Zn44–O232": 4.87, "Zn60–O62": 2.77}}]}}, "run_times": ["r²SCAN relaxation in our DFT code, 72 runs (244 to 245 atoms): 73 to 1,496 s each on 16 vCPUs (AMD EPYC, AMD EPYC 9755, Intel Xeon, Intel Xeon 6975P-C).", "search of the defect's forms with the learned potential PET-MAD, 4 runs (244 to 245 atoms): 211 to 362 s each on 16 vCPUs (AMD EPYC, Intel Xeon).", "r²SCAN single point with a search for lower states in our DFT code, 10 runs (244 to 245 atoms): 119 to 709 s each on 16 vCPUs (AMD EPYC, AMD EPYC 9755, Intel Xeon).", "r²SCAN rough single points on the proposed forms in our DFT code, 7 runs (244 to 245 atoms): 79 to 215 s each on 16 vCPUs (AMD EPYC, Intel Xeon).", "relaxations with a learned potential, and not DFT, 19 runs (244 to 245 atoms): 6 to 23 s each on one shared H100.", "HSE06 relaxation in our DFT code, 2 runs (244 to 245 atoms): 22 to 25 s each on one H200.", "HSE06 single point with a search for lower states in our DFT code, 4 runs (244 to 245 atoms): 35 to 39 s each on one H200.", "HSE06 relaxation in our DFT code, 12 runs (244 to 245 atoms): 350 to 2,453 s each on 16 vCPUs (AMD EPYC, Intel Xeon, Intel Xeon 6975P-C).", "r²SCAN relaxation in our DFT code, 5 runs (245 atoms): 15 to 25 s each on one H100.", "r²SCAN single point with a search for lower states in our DFT code, 3 runs (245 atoms): 13 to 14 s each on one H100.", "HSE06 relaxation in our DFT code, 4 runs (245 atoms): 19 to 32 s each on one H100.", "HSE06 single point with a search for lower states in our DFT code, 4 runs (245 atoms): 37 to 87 s each on one H100.", "HSE06 single point with a search for lower states in our DFT code, 6 runs (245 atoms): 1,179 to 6,113 s each on 32 vCPUs (AMD EPYC 9755, Intel Xeon).", "HISS single point with a search for lower states in our DFT code, 4 runs (244 to 245 atoms): 58 to 61 s each on one H200.", "TASK single point with a search for lower states in our DFT code, 9 runs (244 to 245 atoms): 119 to 528 s each on 16 vCPUs (AMD EPYC, Intel Xeon).", "HISS single point with a search for lower states in our DFT code, 2 runs (245 atoms): 52 to 53 s each on one H100.", "HISS single point with a search for lower states in our DFT code, 5 runs (245 atoms): 773 to 5,256 s each on 32 vCPUs (AMD EPYC, Intel Xeon).", "TASK single point with a search for lower states in our DFT code, 2 runs (245 atoms): 13 s each on one H100."]}